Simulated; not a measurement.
{"title": "A matched pair for the selective deposition of TaN: Ta(NMe₂)₅, with no inhibitor, on Co(0001) and on SiO₂", "precursor": "Ta(NMe₂)₅ [pentakis(dimethylamido)tantalum]", "series": ["Selective deposition: Ta(NMe₂)₅ [pentakis(dimethylamido)tantalum], with no inhibitor, on two surfaces. The first is each member in turn, and the second is amorphous SiO₂ with 4.1 OH per nm²", "Selective deposition: each precursor, with no inhibitor, on two surfaces. The first is bare Co(0001), and the second is amorphous SiO₂ with 4.1 OH per nm²"], "method": "Plane-wave PAW DFT, on periodic slabs. Learned potentials quenched any glass and proposed the poses and paths, and r²SCAN+rVV10 refined the lowest, so it gives the structures, bond lengths and charges. The other functionals' energies are single points on those structures, with hybrids only where the slab has a gap. A lower pose or path may exist, and only a few sorts of first reaction were searched.", "known_errors": "Such calculations failed our test of whether they predict a measured selectivity. A kinetic rule, which we fixed beforehand, turned their energies into a call of growth on one surface, on the other, or with no selectivity. It was right for 22 of 50 published cases (44%), where always saying “no selectivity” is right for 25. Of the 25 selective cases it got 6 and had 3 backwards, and it called 9 of the other 25 selective. Where all the functionals agreed it was right for 19 of 38. On 24 further cases it got 11, as does that same guess. This tests the slabs, the energies and that rule together, and says nothing of any one energy's accuracy. The simpler comparisons of rates that are given here weren't tested themselves, and neither they nor the methods' agreement should be read as a forecast of whether or where a film grows. Each surface is one small, ideal patch, which is taken to stay as it is. A rate is that of the most reactive site that was found, however scarce, so a face with few such sites can seem as reactive as one with many. Steps, grain boundaries, dirt, later reactions, the precursor's decomposition in the gas and the growth of nuclei are left out, so a ratio of first steps' rates isn't a film's selectivity. This method's transition states missed our check against measurements: r²SCAN+rVV10 put 18 of 19, mostly of small molecules on silicon and metals, lower against the gas than experiments do, and was off by 0.38 eV on average (76% of their mean size, or 3.7 decades in a rate at 250 °C), and rev-vdW-DF2 by 0.30 eV (59%). A second check judged r²SCAN+rVV10's mean errors by pass marks that we fixed beforehand. Its measurements are mostly of small molecules, and its desorptions mostly of weakly bound ones, near 200 K. The 55 free-energy barriers to desorption from metals were 22% off, mostly too high, which passes, but is no better than guessing one value for all (rev-vdW-DF2 was 30% off, mostly too low, and misses). Without Au and Ag r²SCAN+rVV10's error is 32%, which would miss. The 31 on bare oxides and graphite were 18% off, which passes (rev-vdW-DF2 was 29% off, and misses). The 20 prefactors of desorption were 1.5 decades off, mostly too high, which only just passes, but is no better than guessing one value for all. The 16 free-energy barriers to a first reaction on metals were 26% off, mostly too low, which misses (rev-vdW-DF2 was 26% off, mostly too low, and misses). The 14 free-energy barriers to a layer's decomposition on metals were 51% off, mostly too high, which misses, and is no better than guessing one value for all (rev-vdW-DF2 was 50% off, and misses). The worst was four times too high, in a perfect layer that left its fragments no free site, and 3 more layers gave no value. The 10 chances that a precursor reacts at a collision were 4.2 decades off, too high in 8, which misses, and is no better than guessing one value for all (rev-vdW-DF2 was 4.0 decades off, too high in 8, and misses). About half of those references are our estimates from the dose that saturates a face, whereas the calculation is for its best site. The 12 chances that H₂ or CH₄ reacts at a collision with a metal were 1.6 decades off, too high in 12, which passes (rev-vdW-DF2 was 1.0 decades off, too high in 10, and passes). The 43 full layers' densities were 27% off, which misses. On metals the outcome was right for 42 of 43 molecules that react on heating, and 18 of 27 that leave whole, which misses. Another 5 of its slowest cases hadn't ended. No rate was checked for a precursor of Mo, Ru or Hf, on a native oxide, or for any precursor on a layer. The SiO₂ slab isn't in its lowest form. The values here count from the slab as it was prepared, unless they say otherwise.", "definitions": "Energies are electronic ones, in eV, with no zero-point term. A binding energy, a top and a reaction energy count from the surface and the molecule apart, and are negative where they lie lower. A reaction's top is its highest saddle, or what stands in for one, and its products may lie higher still. Its barrier is that top above the whole molecule's bound state, as it's given. No barrier was searched between that state and the gas or a path's start, so the desorption barrier is taken as the binding's size. A reaction's values are those of the site where its path was followed, and its product may lie lower at another. A table of the fastest reaction's rates takes each method's own fastest at each temperature. A star marks what is bound to the surface, and ·H a molecule or ligand that has taken up a hydrogen.", "rates": {"about": "Rates are by transition-state theory, from each named method's energies on r²SCAN+rVV10's structures, with a value for each temperature. The spread is the range of the methods' logarithms. rev-vdW-DF2 and optB88-vdW are close kin, so their agreement shows little. Gases are ideal, with their translation, rigid rotation, symmetry number and spin. Calculated vibrations are r²SCAN+rVV10's harmonic ones, of the whole molecule and of the surface's light atoms that it engages. A small imaginary one counts as real, and any under 50 cm⁻¹ is raised to that. Estimated vibrations come from a rule of ours, which turns a gas's rigid motions into soft vibrations and is fitted to calculated ones, so their prefactors are only typical ones. On 919 calculated states, most of them outside that fit, it misses the free energy's thermal part by 12% on average (about 13-fold in a rate at 280 °C), and by far more with bulky ligands, so it's shifted to match a like calculated state where there is one. Every site is taken to cover 0.2 nm², to match the calculated one, to ignore its neighbours and to trap each molecule that strikes it while it's empty. Desorption follows from that by detailed balance. “At once” marks a constant over kT/h, about 10¹³ s⁻¹, where this theory fails and no spread is given. A reaction's rate is how fast an unreacted site is converted for good, if that were its only reaction. A product can fall back until its by-product leaves, or until a further step uses it up, which is assumed to take a second. Only the time that a site spends unreacted is counted, so a rate can exceed that step's. An H atom that splits off an arriving molecule on a metal is assumed not to return. The rate includes the wait for a molecule, so it can't exceed the collisions, and methods that all reach that limit may still differ on the barrier. Tunnelling, other conformers and a weakly bound molecule's free gliding are left out, so the spread isn't the whole error. These are single steps on an ideal face, and not rates of growth.", "celsius": [150, 250, 350], "pressures_Pa": {"precursor": 10}}, "surfaces": {"Co(0001)": {"is": "bare Co(0001)", "work_function_eV": {"r²SCAN+rVV10": 5.11}}, "SiO₂": {"is": "amorphous SiO₂ with 4.1 OH per nm²", "note": "This is one patch of 1.5 nm² of one glass, whose sites differ from each other and from other patches'. It has strained small rings, and hollows about 5 Å deep.", "slab's_band_edges_from_the_vacuum_eV": {"r²SCAN+rVV10": {"highest_filled": -8.15, "lowest_empty": -1.93}, "HSE06-D3(BJ)": {"highest_filled": -9.09, "lowest_empty": -1.75}}}}, "precursor_on_the_clean_surfaces": {"Co(0001)": {"cell": "0.84 nm², 64 atoms before the gas, 3×3 k-points and 510 eV", "doubts": ["Some of these results are doubtful; see the notes after them."], "whole_molecule": {"held_by": "no bond or hydrogen bond, going by distances", "shortest_distances_Å": {"its H to the face's Co": 2.09}, "bader_charge_of_the_bound_molecule_e": 0.0, "binding_energy_eV": {"r²SCAN+rVV10": -1.41, "rev-vdW-DF2": -1.18, "optB88-vdW": -1.48, "spread": "0.30 eV (21%)"}, "vibrations": "calculated", "desorption": {"log10_prefactor_per_second_at_250_C": 18.6, "log10_rate_constant_per_second": {"r²SCAN+rVV10": [2.1, 5.2, 7.4], "rev-vdW-DF2": [4.7, 7.4, 9.2], "optB88-vdW": [1.2, 4.6, 6.8], "spread": [3.5, 2.8, 2.4]}}}, "fastest_reaction_by_r²SCAN+rVV10_at_250_C": {"equation": "Ta(NMe₂)₅ → C₁₀H₂₉N₅Ta* + H*, by C–H scission", "doubts": ["Some of these results are doubtful; see the notes after them."], "sort": "scission of one of its C–H bonds", "lengths_at_its_top_Å": {"C–H, parting": 1.67}, "bader_charge_of_the_gas's_atoms_at_its_end_e": -0.7, "barrier_eV": {"r²SCAN+rVV10": 0.35, "rev-vdW-DF2": 0.42, "optB88-vdW": 0.46, "spread": "0.11 eV (31%)"}, "top_eV": {"r²SCAN+rVV10": -1.06, "rev-vdW-DF2": -0.76, "optB88-vdW": -1.01, "spread": "0.30 eV (28%)"}, "vibrations": "calculated", "log10_prefactor_per_second_at_250_C": 12.6, "notes_on_the_results": {"doubts": ["By r²SCAN+rVV10 at 250 °C its H could return within a second, so its rate holds only if that H is carried off.", "On its path the molecule comes near its periodic image, so the values include that contact.", "Its reaction energy is that of a lower form of the product, to which no way was calculated."]}}, "log10_rate_of_the_fastest_reaction_per_site_per_second": {"r²SCAN+rVV10": [4.1, 4.1, 4.0], "rev-vdW-DF2": [4.1, 4.1, 3.9], "optB88-vdW": [4.1, 4.1, 4.0], "spread": [0.0, 0.0, 0.1]}, "other_reactions": [{"equation": "Ta(NMe₂)₅ → Ta(NMe₂)₄* + NMe₂*", "doubts": ["Some of these results are doubtful; see the notes after them."], "r²SCAN+rVV10": {"top_eV": -0.86}, "notes_on_the_results": {"doubts": ["At 250 °C its product mostly falls back.", "On its path the molecule comes near its periodic image, so the values include that contact.", "Its reaction energy is that of a lower form of the product, to which no way was calculated."]}}], "notes_on_the_results": {"doubts": ["The bound molecule comes within 2.8 Å of its periodic image, so its energy includes that contact."]}}, "SiO₂": {"cell": "1.45 nm², 101 atoms before the gas, 1×1 k-points and 540 eV", "whole_molecule": {"held_by": "2 hydrogen bonds between its N and the face's H", "shortest_distances_Å": {"its N to the face's H": 1.66}, "its_most_stretched_bond": "Ta–N, by 6%", "bader_charge_of_the_bound_molecule_e": 0.17, "binding_energy_eV": {"r²SCAN+rVV10": -1.24, "rev-vdW-DF2": -1.12, "optB88-vdW": -1.49, "HSE06-D3(BJ)": -1.28, "ωB97M-V": -1.2, "spread": "0.37 eV (30%)"}, "vibrations": "calculated", "desorption": {"log10_prefactor_per_second_at_250_C": 19.8, "log10_rate_constant_per_second": {"r²SCAN+rVV10": [5.8, 8.5, 10.3], "rev-vdW-DF2": [7.3, 9.7, 11.3], "optB88-vdW": [2.9, 6.1, 8.3], "HSE06-D3(BJ)": [5.3, 8.1, 10.0], "ωB97M-V": [6.3, 8.9, 10.6], "spread": [4.4, 3.6, 3.0]}}}, "fastest_reaction_by_r²SCAN+rVV10_at_250_C": {"equation": "O–H* + Ta(NMe₂)₅ → O–Ta(NMe₂)₄* + HNMe₂", "doubts": ["Some of these results are doubtful; see the notes after them."], "sort": "exchange of its NMe₂ with the face's O–H", "lengths_at_its_top_Å": {"O–H, parting": 1.13, "H–N, forming": 1.36, "Ta–O, forming": 3.22}, "barrier_eV": {"r²SCAN+rVV10": 0.02, "rev-vdW-DF2": 0.03, "optB88-vdW": 0.03, "HSE06-D3(BJ)": 0.04, "ωB97M-V": 0.05, "spread": "0.03 eV"}, "top_eV": {"r²SCAN+rVV10": -1.22, "rev-vdW-DF2": -1.09, "optB88-vdW": -1.46, "HSE06-D3(BJ)": -1.24, "ωB97M-V": -1.15, "spread": "0.37 eV (30%)"}, "reaction_energy_with_the_by_product_in_the_gas_eV": {"r²SCAN+rVV10": -1.57, "rev-vdW-DF2": -1.45, "optB88-vdW": -1.75, "HSE06-D3(BJ)": -1.73, "ωB97M-V": -1.64, "spread": "0.30 eV (19%)"}, "vibrations": "calculated", "log10_prefactor_per_second_at_250_C": 12.9, "notes_on_the_results": {"doubts": ["Another proposed path, which might be lower, came to nothing in DFT."]}}, "log10_rate_of_the_fastest_reaction_per_site_per_second": {"r²SCAN+rVV10": [4.1, 4.1, 4.0], "rev-vdW-DF2": [4.1, 4.1, 4.0], "optB88-vdW": [4.1, 4.1, 4.0], "HSE06-D3(BJ)": [4.1, 4.1, 4.0], "ωB97M-V": [4.1, 4.1, 4.0], "spread": [0.0, 0.0, 0.0]}}}, "comparison": {"about": "These are calculated steps on ideal slabs, and no forecast of whether or where a film grows, even where the methods agree. A rule that we built on such steps called 22 of 50 published cases of selective deposition rightly (44%), where always saying “no selectivity” gets 25. What follows comes from the same states as the rates above. The precursor's uptake is how often an empty site gains it for at least a second. Where the bound molecule stays that long, every collision is assumed to count, less any that a calculated saddle before that state turns back. Otherwise it's the collisions times the chance of its likeliest reaction that leaves its central atom there. It has a range where a product can fall back or carry that atom off, or where the whole molecule, if it ignored its neighbours, would fill most sites but leaves within a second, as the further step that uses that state up takes a second or no time. Where r²SCAN+rVV10 has a by-product leave within that second, its calculated exit is the further step, and gives no range.", "log10_of_the_precursor's_uptake_on_Co(0001)_over_that_on_SiO₂": {"r²SCAN+rVV10": [0.0, 0.0, 0.0], "rev-vdW-DF2": [0.0, 0.0, -0.1], "optB88-vdW": [0.0, 0.0, 0.0], "spread": [0.0, 0.0, 0.1]}, "at_250_C": "By r²SCAN+rVV10, on Co(0001) the precursor is taken up by reacting (Ta(NMe₂)₅ → C₁₀H₂₉N₅Ta* + H*, by C–H scission), at about 10^4 s⁻¹. On Co(0001) that holds only if the H that it loses doesn't return. On SiO₂ the precursor is taken up by reacting (O–H* + Ta(NMe₂)₅ → O–Ta(NMe₂)₄* + HNMe₂), at about 10^4 s⁻¹. Its calculated uptake is within tenfold on the two by all 3 methods. It's over 1 s⁻¹ on both by all 3 methods."}, "run_times": {"about": "Measured hours of all the calculations that this pair draws on, most of which other records share. A card is a GPU.", "programs": ["dft", "dft", "PET-MAD-S 1.6.0", "PET-OMat-S 1.0.0", "simple-dftd3 1.7"], "r²SCAN+rVV10": {"core_hours": 1554.23}, "rev-vdW-DF2": {"core_hours": 17.1}, "optB88-vdW": {"core_hours": 17.2}, "HSE06-D3(BJ)": {"core_hours": 6.73}, "ωB97M-V": {"core_hours": 11.7, "card_hours": 0.01}, "searches, and other runs": {"core_hours": 160.59, "card_hours": 0.06}}}